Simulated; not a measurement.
{"formula": "Cs2PbBr6", "space_group": "Fm-3m", "property": "orbital make-up of the electronic states", "method": {"name": "r²SCAN+rVV10, with Löwdin's projections of the states", "program": "our DFT code", "known_error": "In our tests on 61 crystals, our DFT code and VASP agreed within 0.05 eV on a centre and 1 point on a share nine times in ten, but another choice of orbitals often changes a share by 10 to 60% of itself, and typically moves a centre by 0.1 eV, or by 0.3 for an early metal's d and 0.7 for a metal's p."}, "notes": ["Our DFT code projects the states on free atoms' orbitals, made orthogonal by Löwdin's method, and our own script averages over energy, so counts and shares are approximate.", "A shell's centre is the mean energy of the middle 80% of its filled states, over all its element's atoms, and its marks are the means around their 10% and 90% points. Its count includes its share of the bonds, so a formally empty shell has one too.", "Energies are from the valence-band top, and states are counted down to −17 eV. A shell may have gaps between its marks, so its centre is a mean and needn't be a level. Weight in a distant band can pull a mark far out, and the centre too.", "The shares of the highest filled and the lowest empty state are means over any states that are degenerate with them. Those within 0.3 eV can differ, since a flatter band nearby can outweigh that state.", "The rest of the states lies in shells that aren't named, such as most elements' outer s, or in no orbital, as between the atoms. Most metals' empty p shells aren't projected on, so their neighbours' counts and shares take in part of that weight.", "The empty d shell of Cs isn't projected on, so the other atoms' shares take in part of that weight.", "These states are calculated without spin–orbit coupling, which would split Br 4p, Cs 5p and Pb 6p."], "caution": "The crystal's structure or ground state is in some doubt; see the notes after the results.", "values": {"filled_shells": {"Cs 5p": {"electrons_per_atom": 6.0, "centre_eV": -6.41, "lower_mark_eV": -6.5, "upper_mark_eV": -6.3}, "Pb 6s": {"electrons_per_atom": 1.4, "centre_eV": -7.66, "lower_mark_eV": -12.8, "upper_mark_eV": -7.2}, "Pb 6p": {"electrons_per_atom": 1.8, "centre_eV": null, "lower_mark_eV": null, "upper_mark_eV": -2.4}, "Br 4p": {"electrons_per_atom": 5.4, "centre_eV": -1.11, "lower_mark_eV": -2.9, "upper_mark_eV": -0.3}}, "shares_within_0.3_eV_of_the_valence_band_top_percent": {"Br 4p": 99, "the rest": 1}, "shares_within_0.3_eV_of_the_conduction_band_bottom_percent": {"Br 4p": 68, "Pb 6s": 28, "the rest": 4}, "shares_of_the_highest_filled_state_percent": {"Br 4p": 100}, "shares_of_the_lowest_empty_state_percent": {"Br 4p": 65, "Pb 6s": 29, "the rest": 6}}, "structure": {"cell": {"a": 10.86}, "sites": [["Cs", "8c", 0.25, 0.25, 0.25], ["Pb", "4a", 0, 0, 0], ["Br", "24e", 0.2499, 0, 0]], "relaxed_in": "r²SCAN+rVV10", "starting_structure": "a calculated one from the Materials Project"}, "ground_state": {"method": "r²SCAN+rVV10", "program": "our DFT code", "energy_above_hull_meV_per_atom": 2, "magnetic_order": "none"}, "notes_on_the_results": {"notes": ["Part of Pb 6p lies far down, among the s bands, which pull its lower mark down to −13.6 eV, and can pull its centre too, which comes out at −5.24 eV, so neither is given as a value.", "The highest energy at which Cs 5p holds most of the states is −6.33 eV, and the next band begins 3.00 eV above that.", "The remaining notes are on the crystal's structure and ground state.", "In r²SCAN+rVV10, a gap as narrow as this crystal's is often half the real one, or less."]}, "run_times": {"this_property": ["Our DFT code, r²SCAN+rVV10 single point with density of states (9 atoms, 5×5×5 k-mesh, 9×9×9 k-mesh for the density of states): 9 s on 16 vCPUs (Intel Xeon)."]}}